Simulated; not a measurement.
{"formula": "Mg3CdTe4", "space_group": "P-4m2", "property": "point defect", "of": {"defect": "Al on Mg's site", "site": ["Mg", "2f", 0.5, 0.5, 0.2484]}, "method": {"name": "r²SCAN+rVV10 supercell at one k-point, searched from several starting structures in PBEsol, corrected for its size, and set against HSE06's band edges", "program": "VASP 6.6.1, with our DFT code for the band edges and the permittivity, and pydefect 0.10.1 for the correction", "known_error": "Twenty donors' levels were 0.15 eV from measured ones on average, but the seven deeper than 0.1 eV were 0.4 off and the worst 1.4; formation energies were 0.5 eV off for Schottky and Frenkel pairs, nearly all in halides, and a like calculation of neutral oxygen vacancies was 0.8 eV off."}, "notes": ["The remaining notes are on the crystal's structure and ground state.", "The gap in r²SCAN+rVV10 is typically 20 to 30% too narrow, by our tests.", "With spin–orbit coupling a gap in r²SCAN+rVV10 is usually too narrow, so it needn't be nearer the real one than the gap without."], "caution": "Some of these results are doubtful; see the notes after them.", "structure": {"cell": {"a": 4.571, "c": 12.894}, "sites": [["Mg", "1a", 0, 0, 0], ["Mg", "2f", 0.5, 0.5, 0.2484], ["Cd", "1d", 0, 0, 0.5], ["Te", "2g", 0, 0.5, 0.1243], ["Te", "2g", 0, 0.5, 0.6285]], "relaxed_in": "r²SCAN+rVV10", "starting_structure": "a calculated one, made by putting other elements into a structure from the Materials Project or the Crystallography Open Database and relaxing it with the learned potential PET-OMat"}, "values": {"host_band_gap_eV": 2.77, "stable_charges": null, "transition_levels": [{"charges": "+1/0", "above_valence_band_eV": null, "below_conduction_band_eV": null}, {"charges": "0/-1", "above_valence_band_eV": null, "below_conduction_band_eV": null}], "formation_energy_with_fermi_level_at_valence_band_top_eV": {"+1": -1.28, "0": null, "-1": 3.76}, "formation_energy_with_fermi_level_in_mid_gap_eV": 0.11, "growth_for_these_energies": {"favours_the_defect": "most", "chemical_potentials_from_elements_at_0_K_eV": {"Al": 0.0, "Mg": -1.11}, "in_equilibrium_with": ["elemental Al", "solid CdAl₂Te₄ from the Materials Project"]}, "unpaired_electrons": {"+1": 0, "0": 1, "-1": 0}}, "ground_state": {"method": "r²SCAN+rVV10", "program": "our DFT code", "energy_above_hull_meV_per_atom": 2, "magnetic_order": "none"}, "notes_on_the_results": {"notes": ["Charges from +1 to −1 were calculated, in a supercell of 48 atoms whose images lie 10.2 Å apart. There, at one mean-value k-point, away from Γ, VASP relaxed ten defect structures with PBEsol, and then, with r²SCAN+rVV10, the best at each charge that the defect held. A relaxation stops, often at its first step in the second functional, once it is predicted to gain under 4 meV more in the first or 8 meV in the second, and that gain is counted. One that runs out of steps may have up to 50 meV left. The size correction (after Kumagai and Oba) uses a static permittivity of 7.8 to 7.9 by axis. Of two sites it is on the one that is lowest at a charge of +1, by 0.05 eV in PBEsol. Its other charges were started only there, and on another site its levels may differ.", "Aligned by the mean electrostatic potential, HSE06's valence-band top lies 0.27 eV below r²SCAN+rVV10's, and its conduction-band bottom 0.06 eV above r²SCAN+rVV10's, whose gap is 2.44 eV with the supercell's settings. These values leave out spin–orbit coupling, which narrows the ground state's gap by 0.25 eV. Unless it is said below, a deep level stays put while those edges move, so its depth changes by that edge's shift.", "The charges' crossing (+1/−1) lies 2.52 eV above the valence-band top.", "At a charge of +1, it has 4 Te at 2.65 Å, where Mg had 4 Te at 2.79 Å. At a charge of −1, it has 3 Te at 2.80 Å and 3 Mg at 3.07 to 3.13 Å, where Mg had 4 Te at 2.79 Å (of which 1 Te is now 4.41 Å away), and lies 1.9 Å off the site. At a charge of 0 the defect has the localised electron. 34% of its orbital is on one Al, with 49% in all on four Te nearby. The Al's 4 bonds to Te, of 2.65 Å, lengthen by 0.13 Å.", "These energies put the crystal 2 meV per atom above its competing phases of other formulas, which is within the functional's error, so it is taken as level with them, which narrows the chemical potentials' range or fixes them.", "The following capture's numbers are only for information, and aren't settled, since the energy of one of its two charges isn't. At a charge of 0 the defect can capture a hole from the valence-band top, which frees 2.41 eV. The atoms then move, by 4.1 amu^½ Å in mass-weighted distance, and give 0.43 eV to phonons, so the emission peaks at 1.98 eV. Of that relaxation, 0.09 eV is the correction for the cell's size, mostly for the ions' polarisation beyond it. The motion and its forces are only those within the cell. By the forces that set off that motion, the phonons' mean energy is 18 meV, and so the Huang–Rhys factor is 23. That makes the band 0.21 eV wide at half its height in the cold, and 0.36 eV at 300 K. The two states' parabolas cross 2.3 eV up, which is the classical barrier to capture without light. Any error in HSE06's gap passes into these energies.", "At a charge of 0 the electron is loosely trapped. In our tests such ones came out up to 1.1 eV deeper than in HSE06, so that charge's energy and levels aren't settled.", "These numbers aren't settled, and are only for information. The charges that came out stable are +1, 0 and −1. With the Fermi level at the valence-band top, the formation energy came out at 1.14 eV at a charge of 0. A localised carrier's energy is from an orbital of the distorted cell without it, and moves with its band edge from r²SCAN to HSE06. Counted from the valence-band top, the runs put the level (+1/0) at 2.41 eV and the level (0/−1) at 2.63 eV.", "With the Fermi level less than 1.28 eV above the valence-band top its energy is below zero, so it would form until it had pushed the Fermi level back.", "Only the nearest neighbours are listed, so longer bonds may be left out. HSE06 often makes so wide a gap too narrow, by a few tenths of an eV or, in the widest, by over 2 eV, so levels may lie further from one edge or both than is given, and one just inside the true gap may be missed. The edges' error also passes into the formation energies of charged states, and of those with a shallow or localised carrier."]}, "run_times": {"this_property": ["Our DFT code, r²SCAN single point, 2 runs (8 atoms): 7 s (32 k-points) and 13 s (128 k-points) on 4 vCPUs (Intel Xeon).", "Our DFT code, r²SCAN single point with band energies, 3 runs (8 atoms): from 9 s (32 k-points, bands at 3 k-points) to 15 s (147 k-points, bands at 4 k-points) on 4 vCPUs, summing to 38 s.", "Our DFT code, HSE06 single point with band energies (8 atoms, 36 k-points, bands at 2 k-points): 54 s on 16 vCPUs (AMD EPYC).", "Our DFT code, r²SCAN DFPT Γ-point phonons, permittivity and Born charges with their ground state (8 atoms, 72 k-points, further k-points of its own for the field's response): 49 s on 16 vCPUs (AMD EPYC).", "pydefect, finite-size charge corrections, 13 runs: 2 to 3 s each on 4 vCPUs (AMD EPYC), summing to 27 s.", "Its runs, timed or not, include those on the perfect crystal, and any on an element, but not those behind its hull of competing phases."]}}